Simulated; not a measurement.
{"formula": "HfO2", "space_group": "P2_1/c", "property": "a dopant's or impurity's charge states, levels and formation energy", "of": {"defect": "Cr on Hf's site"}, "series": ["Guests on Hf's site in HfO2 (P2_1/c)", "Cr on Hf's site in different crystals"], "results": {"r²SCAN": {"method": {"name": "r²SCAN supercell at one k-point, searched from several starting structures in PBEsol, corrected for its size, and set against HSE06's band edges, with the energies of the states that are stable or nearly so from a larger supercell of 144 atoms", "program": "VASP 6.6.1 for the supercells and the alignment of the band edges, and our DFT code for the host's permittivities, gap in HSE06 and competing phases, with our own scripts for the search, the relaxations and the size correction", "known_error": "As it's run here, against 45 measured levels of 3d metals on a site (19 in Si or Ge), this method was 0.21 eV off on average, or 17% of the gap (101% at worst), and mostly too high, where guessing mid-gap is 24% off. Any that it didn't find in the gap (8) count as at its edge. That missed our pass mark, since it often mistook the change from one guest to another. As it's run here, 30 levels of 3d metals were 0.19 eV from measured ones on average, or 22% of their mean depth, and mostly too high. Any that it didn't find in the gap (1) count as at its edge. The tests of the method as it's run here weren't blind: the calculation, and our rules for which values count, were refined after results on those cases had been seen, though nothing was fitted to them. With earlier builds and no larger supercell, a blind test passed our mark on 28 levels of Ti to Cu, nearly all in tetrahedral semiconductors, whose depths were 0.18 eV from measured ones on average (21% of the mean depth), though both in gaps of over 3.5 eV were 0.8 eV too high. Formation energies were checked only for 8 interstitial 3d metals in Si, and were 0.43 eV (16%) from measured ones on average, and mostly too low.", "formation_energies": "They are VASP's, all lowered by 0.24 eV, which is our DFT code's difference from it on single points at a charge of −1, each with its own elements. That is because VASP's PAW files here are lighter."}, "values": {"host_band_gap_in_HSE06_eV": 5.68, "stable_charges": [2, 1, 0, -1, -2], "further_charges_may_be_stable": true, "transition_levels": [{"charges": "+2/+1", "above_valence_band_eV": 0.77, "below_conduction_band_eV": 4.91}, {"charges": "+1/0", "above_valence_band_eV": 1.13, "below_conduction_band_eV": 4.55}, {"charges": "0/-1", "above_valence_band_eV": 1.79, "below_conduction_band_eV": 3.89}, {"charges": "-1/-2", "above_valence_band_eV": 4.68, "below_conduction_band_eV": 1.01}], "formation_energy_with_fermi_level_at_valence_band_top_eV": {"+2": -0.36, "+1": 0.41, "0": 1.54, "-1": 3.33, "-2": 8.01}, "formation_energy_with_fermi_level_in_mid_gap_eV": 0.49, "growth_for_these_energies": {"favours_the_defect": "most", "chemical_potentials_from_elements_at_0_K_eV": {"Cr": -4.49, "Hf": -9.21}, "in_equilibrium_with": ["O₂ gas at 1000 K and 1 bar", "solid Cr₂O₃ from the Materials Project"]}, "unpaired_electrons": {"+2": 0, "+1": 1, "0": 2, "-1": 3, "-2": 4}, "capture_of_a_carrier": {"charge_before": 0, "captures": "electron", "zero_phonon_line_eV": 3.89, "relaxation_energy_eV": 1.07, "mean_phonon_energy_meV": 75, "huang_rhys_factor": 14.3, "classical_barrier_to_nonradiative_capture_eV": 1.86, "emission_peak_if_radiative_eV": 2.82, "emission_width_at_300_K_eV": 0.7}}, "bader_charges": {"method": "Bader's partition of r²SCAN's density in our DFT code, on VASP's structures and spins, in units of e. They are usually much smaller than formal charges.", "by_the_cell's_charge": {"+2": {"guest": 2.27, "atom_that_it_replaces": 2.73, "nearest_neighbours": [{"element": "O", "count": 5, "mean_charge": -1.07, "in_the_perfect_crystal": -1.36}]}, "+1": {"guest": 2.18, "atom_that_it_replaces": 2.73, "nearest_neighbours": [{"element": "O", "count": 4, "mean_charge": -1.13, "in_the_perfect_crystal": -1.35}]}, "0": {"guest": 2.06, "atom_that_it_replaces": 2.73, "nearest_neighbours": [{"element": "O", "count": 4, "mean_charge": -1.23, "in_the_perfect_crystal": -1.35}]}, "−1": {"guest": 1.88, "atom_that_it_replaces": 2.73, "nearest_neighbours": [{"element": "O", "count": 6, "mean_charge": -1.33, "in_the_perfect_crystal": -1.36}]}, "−2": {"guest": 1.48, "atom_that_it_replaces": 2.73, "nearest_neighbours": [{"element": "O", "count": 4, "mean_charge": -1.36, "in_the_perfect_crystal": -1.36}]}}}, "second_code": {"method": "Our DFT code repeated the stable states in r²SCAN as single points on VASP's structures and spins, with its own PAW files and its own energies of the elements. It then searched each for a lower electronic state, with the spin free and the atoms held. The structures, the band edges, any change in a larger supercell and any hydrogen-like estimate are taken from the first calculation, so those aren't checked.", "levels_above_valence_band": {"(+2/+1)": {"VASP_eV": 0.77, "dft_eV": 0.78, "difference_as_percent_of_the_gap": 0.1}, "(+1/0)": {"VASP_eV": 1.13, "dft_eV": 1.16, "difference_as_percent_of_the_gap": 0.6}, "(0/−1)": {"VASP_eV": 1.79, "dft_eV": 1.83, "difference_as_percent_of_the_gap": 0.6}, "(−1/−2)": {"VASP_eV": 4.68, "dft_eV": 4.78, "difference_as_percent_of_the_gap": 1.7}}, "formation_energy_from_the_elements_in_mid_gap": {"VASP_eV": 5.46, "dft_eV": 5.21, "difference_as_percent": -4.5}, "search_by_charge": {"+2": "It found no state more than 0.05 eV lower.", "+1": "It found no state more than 0.05 eV lower.", "0": "It found no state more than 0.05 eV lower.", "−1": "It found no state more than 0.05 eV lower.", "−2": "It found no state more than 0.05 eV lower."}}, "g0w0": {"method": "Our DFT code ran G₀W₀ from r²SCAN, without spin–orbit coupling, on the host's own cell, with a k-mesh of 3×3×3, and on the defect's closed shells, with the supercell's 72 sites and one k-point. A closed shell's quasiparticle gives the level with the atoms held, and our own code corrects that for the cell's size, taking its charge as a point. VASP's energy of the relaxation that follows is added where an electron leaves, and subtracted where one arrives. A level that takes several electrons at once is the mean of its steps. These levels weren't converged in the cell's size or checked against measurements, and a d or f level can depend strongly on the functional from which G₀W₀ starts.", "host's_gap_eV": 6.11, "levels": {"(+2/+1)": {"r²SCAN's_level_as_percent_of_HSE06's_gap": 14, "G₀W₀'s_level_above_its_valence_band_eV": 0.82, "as_percent_of_its_gap": 13, "steps": [{"from_charge": 2, "to_charge": 1, "G₀W₀'s_level_with_the_atoms_held_eV": 1.83, "r²SCAN's_relaxation_energy_eV": 0.95, "change_in_a_larger_supercell_eV": -0.06}]}}}}, "HSE06": {"method": {"name": "HSE06 supercell at one k-point, with the atoms relaxed from where r²SCAN left them after a search in PBEsol, and also from where the other hybrid did, and corrected for its size, with r²SCAN's changes of energy in a larger supercell of 144 atoms", "program": "Our DFT code, after the semilocal runs in VASP 6.6.1, with our own scripts for the search, the relaxations and the size correction", "known_error": "As it's run here, against 45 measured levels of 3d metals on a site (19 in Si or Ge), this method was 0.18 eV off on average, or 16% of the gap (101% at worst), where guessing mid-gap is 24% off. Any that it didn't find in the gap (7) count as at its edge. That missed our pass mark, since it often mistook the change from one guest to another. As it's run here, 30 levels of 3d metals were 0.18 eV from measured ones on average, or 21% of their mean depth. Any that it didn't find in the gap (5) count as at its edge. The tests of the method as it's run here weren't blind: the calculation, and our rules for which values count, were refined after results on those cases had been seen, though nothing was fitted to them."}, "values": {"host_band_gap_eV": 5.72, "stable_charges": [2, 1, 0, -1, -2], "transition_levels": [{"charges": "+2/+1", "above_valence_band_eV": 0.25, "below_conduction_band_eV": 5.47}, {"charges": "+1/0", "above_valence_band_eV": 0.73, "below_conduction_band_eV": 4.99}, {"charges": "0/-1", "above_valence_band_eV": 1.48, "below_conduction_band_eV": 4.24}, {"charges": "-1/-2", "above_valence_band_eV": 4.54, "below_conduction_band_eV": 1.19}], "capture_of_a_carrier": {"charge_before": 0, "captures": "electron", "zero_phonon_line_eV": 4.24, "relaxation_energy_eV": 1.2, "mean_phonon_energy_meV": 79, "huang_rhys_factor": 15.2, "classical_barrier_to_nonradiative_capture_eV": 1.92, "emission_peak_if_radiative_eV": 3.04, "emission_width_at_300_K_eV": 0.76}}}, "DD-RSH-CAM": {"method": {"name": "DD-RSH-CAM supercell at one k-point, with the atoms relaxed from where r²SCAN left them after a search in PBEsol, and also from where the other hybrid did, and corrected for its size, with r²SCAN's changes of energy in a larger supercell of 144 atoms", "program": "Our DFT code, after the semilocal runs in VASP 6.6.1, with our own scripts for the search, the relaxations and the size correction", "known_error": "As it's run here, against 42 measured levels of 3d metals on a site (19 in Si or Ge), this method was 0.23 eV off on average, or 19% of the gap (89% at worst), where guessing mid-gap is 24% off. Any that it didn't find in the gap (7) count as at its edge. That missed our pass mark, since it often mistook the change from one guest to another. It gave no value for 3 more. As it's run here, 27 levels of 3d metals were 0.44 eV from measured ones on average, or 51% of their mean depth. We count that as a miss. Any that it didn't find in the gap (7) count as at its edge. It gave no value for 3 more, which may be the harder ones. The tests of the method as it's run here weren't blind: the calculation, and our rules for which values count, were refined after results on those cases had been seen, though nothing was fitted to them."}, "values": {"host_band_gap_eV": 6.84, "stable_charges": [1, 0, -1, -2], "transition_levels": [{"charges": "+1/0", "above_valence_band_eV": 1.4, "below_conduction_band_eV": 5.44}, {"charges": "0/-1", "above_valence_band_eV": 1.46, "below_conduction_band_eV": 5.39}, {"charges": "-1/-2", "above_valence_band_eV": 5.11, "below_conduction_band_eV": 1.74}], "capture_of_a_carrier": {"charge_before": -2, "captures": "hole", "zero_phonon_line_eV": 5.11, "relaxation_energy_eV": 2.28, "mean_phonon_energy_meV": 49, "huang_rhys_factor": 46.6, "classical_barrier_to_nonradiative_capture_eV": 0.88, "emission_peak_if_radiative_eV": 2.83, "emission_width_at_300_K_eV": 0.92}}}}, "agreement": "The functionals r²SCAN, HSE06 and DD-RSH-CAM agree that this defect can turn positive (a donor level) or negative (an acceptor level), but not on its charges: in r²SCAN and HSE06 it is stable at a charge of +2, +1, 0, −1 and −2; in DD-RSH-CAM at +1, 0, −1 and −2. A level counts here however deep it is, and needn't dope the crystal. Further charges may be stable in r²SCAN. Of the levels that can be compared, (0/−1) differs most: r²SCAN, HSE06 and DD-RSH-CAM put it 32%, 26% and 21% of the way up their gaps, and differ by 11% of the gap. These results aren't independent: the hybrids start from r²SCAN's structures and spins, or from each other's, and try no other charge, and r²SCAN takes HSE06's band edges.", "formation_energy_from_the_elements_in_mid_gap": {"about": "The guest comes from its element at 0 K, and any atom that it replaces returns to its own, so no compound limits their chemical potentials. The Fermi level is in the middle of HSE06's gap, and each method has its own lowest charge there. The elements have r²SCAN's structures and magnetic orders in each method, but for weak moments and moves worth under 0.05 eV, and any change that r²SCAN found in a larger supercell is added in each. Unless it's noted otherwise, the r²SCAN and rev-vdW-DF2 values are VASP's, shifted by our DFT code's difference from it on single points in r²SCAN. The HSE06 value comes from the same code and supercells as its levels, with no dispersion forces. The rev-vdW-DF2 value comes from single points in VASP on r²SCAN's structures and spins, at each charge within 0.5 eV of the lowest in r²SCAN. HSE06's and rev-vdW-DF2's formation energies haven't been checked against measurements. HSE06's value rests on elemental Cr and Hf, and a hybrid is poorly suited to a magnetic metal. The shift of VASP's values is 0.24 eV downwards.", "r²SCAN": {"program": "VASP, shifted towards our DFT code", "charge": -1, "energy_eV": 5.21}, "HSE06": {"program": "our DFT code", "charge": -1, "energy_eV": 5.03, "by_charge_with_fermi_level_at_valence_band_top_eV": {"+2": 5.42, "+1": 5.68, "0": 6.41, "−1": 7.89, "−2": 12.42}}, "rev-vdW-DF2": {"program": "VASP, shifted towards our DFT code", "charge": -1, "energy_eV": 5.49}, "agreement": {"on_the_sign": "they agree", "spread_eV": 0.46, "spread_as_percent_of_the_mean_size": 9}}, "explaining_quantities": {"about": "These are for the first supercell, and the charges that came out stable, except those whose energy is only an estimate. Each functional relaxes from the last one's structure, and stops once it's predicted to gain under 8 meV more (16 in r²SCAN, after its first step), so distances may be a few hundredths of an Å off its own minimum, or still the last one's. One k-point can split bonds that should be equal, by as much as 6% for a soft centre in a narrow gap, and so a splitting of that size doesn't show a real distortion. A guest's move off its site may be false too. Orbitals are Kohn–Sham ones at the supercell's one k-point, which misses the band edges, and count from that functional's own valence-band top with no correction for the cell's charge, so they aren't transition levels. The nearest atoms needn't all be bonded.", "host_band_edges_on_r²SCAN's_structure_with_the_mean_potentials_aligned": {"r²SCAN": {"valence_band_top_eV": 0.0, "conduction_band_bottom_eV": 4.55}, "HSE06": {"valence_band_top_eV": -0.7, "conduction_band_bottom_eV": 4.98}}, "host_static_permittivity_in_r²SCAN_principal_values": [14.6, 18.2, 20.1], "r²SCAN": {"moments_and_shares": "within VASP's atomic spheres", "nearest_atoms_of_the_replaced_atom_Å": {"O": [2.04, 2.05, 2.13, 2.14, 2.16, 2.24, 2.25]}, "by_charge": {"+2": {"nearest_atoms_Å": {"O": [1.68, 1.73, 1.74, 1.91, 1.94, 2.41, 2.85]}, "guest_off_its_site_Å": 0.24, "largest_move_of_a_host_atom_Å": 0.59, "the_cell's_moment_μB": 0, "highest_filled_orbital": {"eV": -0.08, "percent_on_the_guest": 0}, "lowest_empty_orbital": {"eV": 0.95, "percent_on_the_guest": 70}}, "+1": {"no_atom_moved_in_this_functional": true, "nearest_atoms_Å": {"O": [1.69, 1.79, 1.86, 2.02, 2.09, 2.35, 2.77]}, "guest_off_its_site_Å": 0.27, "largest_move_of_a_host_atom_Å": 0.31, "the_cell's_moment_μB": 1, "moment_on_the_guest_μB": 1.15, "highest_filled_orbital": {"eV": -0.04, "percent_on_the_guest": 26}, "lowest_empty_orbital": {"eV": 0.89, "percent_on_the_guest": 66}}, "0": {"no_atom_moved_in_this_functional": true, "nearest_atoms_Å": {"O": [1.81, 1.84, 1.91, 2.09, 2.21, 2.26, 2.72]}, "guest_off_its_site_Å": 0.26, "largest_move_of_a_host_atom_Å": 0.24, "the_cell's_moment_μB": 2, "moment_on_the_guest_μB": 1.94, "highest_filled_orbital": {"eV": 0.27, "percent_on_the_guest": 59}, "lowest_empty_orbital": {"eV": 1.24, "percent_on_the_guest": 70}}, "-1": {"no_atom_moved_in_this_functional": true, "nearest_atoms_Å": {"O": [1.91, 1.93, 2.02, 2.11, 2.16, 2.24, 2.73]}, "guest_off_its_site_Å": 0.25, "largest_move_of_a_host_atom_Å": 0.23, "the_cell's_moment_μB": 3, "moment_on_the_guest_μB": 2.66, "highest_filled_orbital": {"eV": 0.98, "percent_on_the_guest": 75}, "lowest_empty_orbital": {"eV": 4.0, "percent_on_the_guest": 71}}, "-2": {"no_atom_moved_in_this_functional": true, "nearest_atoms_Å": {"O": [1.95, 1.98, 2.02, 2.11, 2.64, 2.74, 2.82]}, "guest_off_its_site_Å": 0.53, "largest_move_of_a_host_atom_Å": 0.23, "the_cell's_moment_μB": 4, "moment_on_the_guest_μB": 3.31, "highest_filled_orbital": {"eV": 2.89, "percent_on_the_guest": 84}, "lowest_empty_orbital": {"eV": 4.84, "percent_on_the_guest": 1}}}}, "HSE06": {"moments_and_shares": "Hirshfeld's and Voronoi's, in our DFT code", "nearest_atoms_of_the_replaced_atom_Å": {"O": [2.04, 2.05, 2.13, 2.14, 2.16, 2.24, 2.25]}, "by_charge": {"+2": {"nearest_atoms_Å": {"O": [1.62, 1.69, 1.69, 1.9, 1.93, 2.43, 2.86]}, "guest_off_its_site_Å": 0.25, "largest_move_of_a_host_atom_Å": 0.66, "the_cell's_moment_μB": 0, "highest_filled_orbital": {"eV": -0.08, "percent_on_the_guest": 0}, "lowest_empty_orbital": {"eV": 2.28, "percent_on_the_guest": 63}}, "+1": {"nearest_atoms_Å": {"O": [1.63, 1.76, 1.82, 2.0, 2.07, 2.34, 2.8]}, "guest_off_its_site_Å": 0.28, "largest_move_of_a_host_atom_Å": 0.36, "the_cell's_moment_μB": 1, "moment_on_the_guest_μB": 1.11, "highest_filled_orbital": {"eV": -0.06, "percent_on_the_guest": 0}, "lowest_empty_orbital": {"eV": 2.33, "percent_on_the_guest": 62}}, "0": {"nearest_atoms_Å": {"O": [1.79, 1.82, 1.89, 2.07, 2.2, 2.25, 2.72]}, "guest_off_its_site_Å": 0.27, "largest_move_of_a_host_atom_Å": 0.24, "the_cell's_moment_μB": 2, "moment_on_the_guest_μB": 1.98, "highest_filled_orbital": {"eV": -0.04, "percent_on_the_guest": 1}, "lowest_empty_orbital": {"eV": 2.65, "percent_on_the_guest": 66}}, "-1": {"nearest_atoms_Å": {"O": [1.91, 1.93, 2.03, 2.1, 2.15, 2.23, 2.73]}, "guest_off_its_site_Å": 0.26, "largest_move_of_a_host_atom_Å": 0.24, "the_cell's_moment_μB": 3, "moment_on_the_guest_μB": 2.8, "highest_filled_orbital": {"eV": 0.36, "percent_on_the_guest": 50}, "lowest_empty_orbital": {"eV": 5.37, "percent_on_the_guest": 61}}, "-2": {"nearest_atoms_Å": {"O": [1.96, 1.99, 2.03, 2.12, 2.63, 2.73, 2.8]}, "guest_off_its_site_Å": 0.52, "largest_move_of_a_host_atom_Å": 0.22, "the_cell's_moment_μB": 4, "moment_on_the_guest_μB": 3.6, "highest_filled_orbital": {"eV": 2.4, "percent_on_the_guest": 76}, "lowest_empty_orbital": {"eV": 6.03, "percent_on_the_guest": 1}}}}, "DD-RSH-CAM": {"moments_and_shares": "Hirshfeld's and Voronoi's, in our DFT code", "nearest_atoms_of_the_replaced_atom_Å": {"O": [2.05, 2.05, 2.13, 2.14, 2.15, 2.24, 2.25]}, "by_charge": {"+1": {"nearest_atoms_Å": {"O": [1.81, 1.91, 1.95, 1.95, 1.97, 2.08, 2.83]}, "guest_off_its_site_Å": 0.33, "largest_move_of_a_host_atom_Å": 0.3, "the_cell's_moment_μB": 1, "moment_on_the_guest_μB": 2.02, "highest_filled_orbital": {"eV": -0.08, "percent_on_the_guest": 0}, "lowest_empty_orbital": {"eV": 3.67, "percent_on_the_guest": 24}}, "0": {"nearest_atoms_Å": {"O": [1.78, 1.82, 1.88, 2.06, 2.2, 2.25, 2.72]}, "guest_off_its_site_Å": 0.27, "largest_move_of_a_host_atom_Å": 0.24, "the_cell's_moment_μB": 2, "moment_on_the_guest_μB": 2.04, "highest_filled_orbital": {"eV": -0.05, "percent_on_the_guest": 0}, "lowest_empty_orbital": {"eV": 3.9, "percent_on_the_guest": 68}}, "-1": {"nearest_atoms_Å": {"O": [1.91, 1.92, 2.03, 2.11, 2.15, 2.24, 2.74]}, "guest_off_its_site_Å": 0.26, "largest_move_of_a_host_atom_Å": 0.24, "the_cell's_moment_μB": 3, "moment_on_the_guest_μB": 2.83, "highest_filled_orbital": {"eV": 0.0, "percent_on_the_guest": 0}, "lowest_empty_orbital": {"eV": 6.92, "percent_on_the_guest": 46}}, "-2": {"nearest_atoms_Å": {"O": [1.98, 2.0, 2.05, 2.13, 2.61, 2.72, 2.77]}, "guest_off_its_site_Å": 0.48, "largest_move_of_a_host_atom_Å": 0.22, "the_cell's_moment_μB": 4, "moment_on_the_guest_μB": 3.67, "highest_filled_orbital": {"eV": 1.77, "percent_on_the_guest": 72}, "lowest_empty_orbital": {"eV": 7.14, "percent_on_the_guest": 0}}}}}, "structure": {"host": {"relaxed_in": "r²SCAN", "relaxed_by": "our DFT code", "cell": {"a": 5.113, "b": 5.182, "c": 5.295, "beta": 99.47}, "sites": [["Hf", "4e", 0.2237, 0.0419, 0.2917], ["O", "4e", 0.052, 0.7423, 0.5215], ["O", "4e", 0.4299, 0.1661, 0.6561]], "starting_structure": "a measured one from the Crystallography Open Database"}, "defect_in_r²SCAN": {"supercell_vectors_Å": [[5.978, -5.182, -5.23], [5.978, 5.182, -5.23], [3.385, 0.0, 10.441]], "the_16_nearest_atoms_from_the_guest_by_charge_Å": {"+2": [["O", 0.78, 1.26, -0.78], ["O", 1.36, -1.06, 0.21], ["O", -0.78, -1.01, -1.18], ["O", 0.52, 0.56, 1.75], ["O", -1.54, 0.97, 0.68], ["O", -1.32, -1.64, 1.17], ["O", -1.48, 1.31, -2.05], ["Hf", 2.31, -0.43, 2.12], ["Hf", -0.62, 2.17, 2.44], ["Hf", -2.4, -2.57, -0.5], ["Hf", -2.85, -0.52, 2.06], ["O", 1.1, -1.94, 2.77], ["O", 3.29, 1.1, 0.82], ["Hf", -2.4, 2.58, -0.64], ["O", 1.91, -1.87, -2.39], ["Hf", 0.16, 2.2, -2.86]], "+1": [["O", 0.81, 1.26, -0.8], ["O", 1.38, -1.12, 0.18], ["O", 0.49, 0.55, 1.7], ["O", -0.83, -1.24, -1.37], ["O", -1.67, 1.02, 0.74], ["O", -1.31, -1.59, 1.12], ["O", -1.47, 1.25, -1.99], ["Hf", 2.29, -0.45, 2.07], ["Hf", -0.68, 2.16, 2.43], ["Hf", -2.38, -2.53, -0.54], ["O", 1.07, -1.94, 2.76], ["O", 3.27, 1.09, 0.79], ["Hf", -2.88, -0.47, 2.03], ["Hf", -2.41, 2.56, -0.62], ["Hf", 0.15, 2.19, -2.85], ["O", 1.92, -1.91, -2.44]], "0": [["O", 1.43, -1.09, 0.13], ["O", 0.88, 1.37, -0.85], ["O", 0.62, 0.68, 1.67], ["O", -1.65, 1.05, 0.74], ["O", -1.22, -1.53, 1.03], ["O", -0.82, -1.39, -1.59], ["O", -1.44, 1.18, -1.99], ["Hf", 2.32, -0.43, 2.01], ["Hf", -0.62, 2.16, 2.4], ["Hf", -2.84, -0.45, 1.98], ["O", 1.11, -1.92, 2.71], ["Hf", -2.35, -2.52, -0.63], ["Hf", -2.37, 2.54, -0.65], ["Hf", 0.2, 2.13, -2.82], ["O", 3.35, 1.1, 0.76], ["O", 1.97, -1.92, -2.5]], "-1": [["O", 1.61, -1.02, 0.07], ["O", 0.65, 0.72, 1.67], ["O", 0.99, 1.51, -0.9], ["O", -1.15, -1.47, 0.99], ["O", -1.66, 1.16, 0.75], ["O", -0.76, -1.34, -1.63], ["O", -1.38, 1.24, -2.0], ["Hf", 2.37, -0.37, 1.95], ["Hf", -0.55, 2.21, 2.37], ["Hf", -2.75, -0.36, 1.95], ["Hf", -2.28, -2.45, -0.66], ["O", 1.18, -1.86, 2.68], ["Hf", -2.29, 2.61, -0.66], ["Hf", 0.3, 2.18, -2.8], ["O", -3.52, -1.02, 0.09], ["O", 3.44, 1.18, 0.74]], "-2": [["O", 0.98, 1.67, -0.24], ["O", 1.56, -0.99, 0.71], ["O", -0.91, -1.51, -0.99], ["O", -1.37, 1.1, -1.18], ["O", 0.55, 0.75, 2.47], ["O", -1.4, -1.6, 1.73], ["O", -1.96, 1.27, 1.57], ["Hf", 0.25, 2.22, -2.12], ["Hf", -2.0, -0.38, -2.56], ["O", 1.41, 0.7, -2.87], ["O", 1.94, -1.9, -1.88], ["Hf", 2.16, -0.35, 2.6], ["Hf", -2.42, -2.51, 0.06], ["Hf", -2.39, 2.59, 0.07], ["Hf", 0.21, -2.98, -2.14], ["Hf", 2.68, -2.52, 0.03]]}}}, "notes": {"on all the methods": ["Charges from +2 to −4 were calculated, in a supercell of 72 atoms whose images lie 9.5 Å apart. There, at one mean-value k-point, away from Γ, VASP relaxed 164 defect structures with PBEsol, and then, with r²SCAN, the best at each charge that the defect held. A relaxation stops, often at its first step in the second functional, once it is predicted to gain under 4 meV more in the first or 8 meV in the second (16 after its first step), and that gain is counted. One that runs out of steps may have up to 50 meV left. The size correction (after Kumagai and Oba) uses a static permittivity of 15 to 20 by axis. Of the structures in PBEsol, 40 began from random distortions, at charges of +2, +1, 0, −1, −2 and −3, and three of these came to no usable end. Where PBEsol left other forms near the best there, the lowest few were relaxed in r²SCAN too. Next, six in PBEsol began from the best structure of a nearby charge. Last, at +1, 16 in PBEsol began with two of the host's O atoms joined. That stage, with its finds carried to nearby charges, lowered the first supercell's own state by 0.08 eV at −2.", "Only the nearest neighbours are listed, so longer bonds may be left out.", "Every value leaves out spin–orbit coupling, which in r²SCAN hardly changes the host's gap.", "The host was relaxed with its symmetry kept. On a coarser k-mesh that both codes took, VASP's gap with the supercell's PAW files differs from our DFT code's in HSE06 by −0.087 eV (−1.5%), and in DD-RSH-CAM by −0.165 eV (−2.4%). The conduction-band bottom is set by our DFT code's gap, so depths below it from VASP's cells would change by as much against VASP's own.", "DD-RSH-CAM's share of exact exchange comes from the electronic permittivity in r²SCAN, and wasn't made self-consistent. Fitted to the screening in the random-phase approximation on r²SCAN's bands, its inverse range is 1.51 Å⁻¹.", "The search can still miss a lower structure. In 91 settled defects of a random sample, twelve further random starting structures at each charge that they held lowered the least energy at some Fermi level by over 0.1 eV in 11, in r²SCAN's first supercell. The median of those falls was 0.4 eV (17% of the gap), and the largest 1.9 eV. Counting unstable charges too, 27 of 424 states fell by over 0.1 eV. This record's values include no such further random structures.", "At a charge of −2, the stage with random starts replaced the search's earlier state, for a gain of under 0.5 eV. That earlier state didn't go on to any larger supercell or hybrid, where it could be the lower. ", "To scale any error here, 0.1 eV is 1.8% of this crystal's gap in HSE06. The tests and other runs of ours that the methods' notes cite mostly used earlier builds of the programs."], "on r²SCAN": ["Aligned by the mean electrostatic potential, HSE06's valence-band top lies 0.70 eV below r²SCAN's, and its conduction-band bottom 0.43 eV above r²SCAN's, whose gap is 4.55 eV with the supercell's settings. Unless it is said below, a deep level stays put while those edges move, so its depth changes by that edge's shift.", "With r²SCAN, VASP also relaxed the states that are stable or nearly so in a larger supercell, of 144 atoms whose images lie 12.4 Å apart, and corrected them likewise. That changed their energies by +0.09 eV at +2, +0.03 eV at +1, −0.01 eV at 0, +0.02 eV at −1 and 0.00 eV at −2. The results include those changes, while the structures and the relaxation that follows a capture are the first cell's. Any other charge takes the change of the nearest one that was repeated. Counting from the valence-band top, the first cell alone gave (+2/+1) at 0.83 eV; (+1/0) at 1.16 eV; (0/−1) at 1.77 eV; (−1/−2) at 4.70 eV.", "At a charge of +2, it has 6 O at 1.68 to 2.41 Å, where Hf had 7 O at 2.04 to 2.25 Å (of which 1 O is now 2.85 Å away). At a charge of +1, with one unpaired electron and 80% of the atoms' spin on one Cr, it has 6 O at 1.69 to 2.35 Å, where Hf had 7 O at 2.04 to 2.25 Å (of which 1 O is now 2.77 Å away), and lies 0.3 Å off the site. At a charge of 0, with two unpaired electrons and 89% of the atoms' spin on one Cr, it has 6 O at 1.81 to 2.26 Å, where Hf had 7 O at 2.04 to 2.25 Å (of which 1 O is now 2.72 Å away), and lies 0.3 Å off the site. At a charge of −1, with three unpaired electrons and 97% of the atoms' spin on one Cr, it has 6 O at 1.91 to 2.24 Å, where Hf had 7 O at 2.04 to 2.25 Å (of which 1 O is now 2.73 Å away), and lies 0.3 Å off the site. At a charge of −2, with four unpaired electrons and 95% of the atoms' spin on one Cr, it has 4 O at 1.95 to 2.11 Å, where Hf had 7 O at 2.04 to 2.25 Å (of which 3 O are now 2.64 to 2.82 Å away), and lies 0.5 Å off the site.", "At a charge of 0 the defect can capture an electron from the conduction-band bottom, which frees 3.89 eV. The atoms then move, by 1.9 amu^½ Å in mass-weighted distance, and give 1.07 eV to phonons, so the emission peaks at 2.82 eV. Of that relaxation, 0.34 eV is the correction for the cell's size, mostly for the ions' polarisation beyond it. The motion and its forces are only those within the cell. By the forces that set off that motion, the phonons' mean energy is 75 meV, and so the Huang–Rhys factor is 14. That makes the band 0.67 eV wide at half its height in the cold, and 0.70 eV at 300 K. The two states' parabolas cross 1.9 eV up, which is the classical barrier to capture without light. Any error in HSE06's gap passes into these energies. Stiff modes rule the phonons' mean energy, so the Huang–Rhys factor is a lower bound. This isn't the light of a transition within Cr's own d or f shells, which wasn't calculated. In our tests of an earlier version of this method in GaN, emission peaks were 0.15 to 0.9 eV too low, or 4 to 26% of its gap.", "At a charge of 0, −2 and −3 at least one starting structure didn't settle, or moved atoms too far out for this cell, and is left out. Where Cr has a partly filled d or f shell, its levels are less sure, since r²SCAN misplaces such a shell. At a charge of −4 a state with four unpaired electrons lay lowest in PBEsol, but had some of its charge in a band. So the one that was kept, with two unpaired electrons, may be an excited state, and that charge more stable than it seems.", "These numbers aren't settled, and are only for information. With the Fermi level at the valence-band top, the formation energy came out at 14.03 eV at a charge of −3.", "No formation energy is given at a charge of −4, where the spin that lay lowest in PBEsol had some of its charge in a band, so that the one that was kept may be an excited state.", "O₂ is taken as no richer than at 1000 K and 1 bar, and all else is at 0 K. With the Fermi level less than 0.18 eV above the valence-band top, or less than 2.35 eV below the conduction-band bottom, its energy is below zero, so it would form until it had pushed the Fermi level back.", "HSE06 often makes so wide a gap too narrow, by a few tenths of an eV or, in the widest, by over 2 eV, so levels may lie further from one edge or both than is given, and one just inside the true gap may be missed. The edges' error also passes into the formation energies of charged states, and of those with a shallow or localised carrier.", "The chemical potentials rest on energies at 0 K in r²SCAN, by our DFT code, of the elements, the host and any competing phases, each relaxed within its symmetry and searched for lower magnetic states in small cells. Those phases were picked from lists of known and predicted crystals by earlier calculations and learned potentials' estimates, so one may have been missed. Unmeasured cells that seem to be only the host with a little of the guest weren't counted."], "on HSE06": ["Our DFT code then relaxed the perfect cell and ten of the defect's structures in HSE06, on the same lattice. The perfect cell's atoms hardly moved. The valence-band top and the gap of 5.72 eV are HSE06's by our DFT code for the crystal's own cell, whose atoms were relaxed likewise, but on a k-mesh and with its symmetry kept. That widened the gap by 0.04 eV.", "At each structure's end our DFT code searched for a lower electronic state, with the net spin free. The atoms were held in that search, so it can miss a state that is lower only once they have moved. For the states that count it found none more than 0.03 eV lower.", "At a charge of +1 the defect was also relaxed from the structure and spin that it has in DD-RSH-CAM, which gave no clearly lower state that it holds tightly. At a charge of −4 the defect was also relaxed from the structure and spin that it has in DD-RSH-CAM, which gave the state that counts, whose gain on relaxing is from there.", "With r²SCAN, VASP also relaxed the states that are stable or nearly so in a larger supercell, of 144 atoms whose images lie 12.4 Å apart, and corrected them likewise. That changed their energies by +0.09 eV at +2, +0.03 eV at +1, −0.01 eV at 0, +0.02 eV at −1 and 0.00 eV at −2. HSE06 wasn't run in that cell, and its energies at those charges are given the same changes. Any other charge takes the change of the nearest one that was repeated.", "As the Fermi level rises through the gap, the defect's charge goes from +2 to +1, then 0, then −1, then −2. (+2/+1) lies 0.25 eV above the valence-band top and 5.47 eV below the conduction-band bottom. (+1/0) lies 0.73 eV above the valence-band top and 4.99 eV below the conduction-band bottom. (0/−1) lies 1.48 eV above the valence-band top and 4.24 eV below the conduction-band bottom. (−1/−2) lies 4.54 eV above the valence-band top and 1.19 eV below the conduction-band bottom.", "Counting from the valence-band top, the study from r²SCAN's energies, in HSE06's gap of 5.68 eV on r²SCAN's structure, has (+2/+1) at 0.77 eV; (+1/0) at 1.13 eV; (0/−1) at 1.79 eV; (−1/−2) at 4.68 eV.", "At a charge of +2, it has 6 O at 1.62 to 2.43 Å, where Hf had 7 O at 2.04 to 2.24 Å (of which 1 O is now 2.86 Å away). At a charge of +1, with one unpaired electron and 84% of the atoms' spin on one Cr, it has 6 O at 1.63 to 2.34 Å, where Hf had 7 O at 2.04 to 2.24 Å (of which 1 O is now 2.80 Å away), and lies 0.3 Å off the site. At a charge of 0, with two unpaired electrons and 92% of the atoms' spin on one Cr, it has 6 O at 1.79 to 2.25 Å, where Hf had 7 O at 2.04 to 2.24 Å (of which 1 O is now 2.72 Å away), and lies 0.3 Å off the site. At a charge of −1, with three unpaired electrons and 93% of the atoms' spin on one Cr, it has 6 O at 1.91 to 2.23 Å, where Hf had 7 O at 2.04 to 2.24 Å (of which 1 O is now 2.73 Å away), and lies 0.3 Å off the site. At a charge of −2, with four unpaired electrons and 90% of the atoms' spin on one Cr, it has 4 O at 1.96 to 2.12 Å, where Hf had 7 O at 2.04 to 2.24 Å (of which 3 O are now 2.63 to 2.80 Å away), and lies 0.5 Å off the site.", "In HSE06 some of the charge is in a band at a charge of −3, so that state is left out.", "The defect's own relaxation in HSE06 gained 0.11 eV at +2, 0.09 eV at +1, 0.03 eV at 0, 0.01 eV at −1, 0.01 eV at −2 and 0.01 eV at −4.", "At a charge of 0 the defect can capture an electron from the conduction-band bottom, which frees 4.24 eV. The atoms then move, by 2.0 amu^½ Å in mass-weighted distance, and give 1.20 eV to phonons, so the emission peaks at 3.04 eV. Of that relaxation, 0.35 eV is the correction for the cell's size, mostly for the ions' polarisation beyond it. The motion and its forces are only those within the cell. By the forces that set off that motion, the phonons' mean energy is 79 meV, and so the Huang–Rhys factor is 15. That makes the band 0.73 eV wide at half its height in the cold, and 0.76 eV at 300 K. The two states' parabolas cross 1.9 eV up, which is the classical barrier to capture without light. Any error in HSE06's gap passes into these energies. Stiff modes rule the phonons' mean energy, so the Huang–Rhys factor is a lower bound. This isn't the light of a transition within Cr's own d or f shells, which wasn't calculated. This hybrid's light, as it's calculated here, wasn't checked against measurement.", "At a charge of 0, −2 and −3 at least one starting structure didn't settle, or moved atoms too far out for this cell, and is left out. Where Cr has a partly filled d or f shell, its levels are less sure, since its starting structures and spins come from semilocal functionals, and a hybrid too can misplace such a shell. That near the valence-band top, and at so high a charge, (+2/+1) may not lie in the gap at all, given the error of the correction for the cell's size.", "HSE06 often makes so wide a gap too narrow, by a few tenths of an eV or, in the widest, by over 2 eV, so levels may lie further from one edge or both than is given, and one just inside the true gap may be missed."], "on DD-RSH-CAM": ["Our DFT code then relaxed the perfect cell and nine of the defect's structures in DD-RSH-CAM, on the same lattice. The perfect cell's atoms moved by up to 0.02 Å, which gained 0.04 eV, and the defect's structures were given the same moves beforehand. The valence-band top and the gap of 6.84 eV are DD-RSH-CAM's by our DFT code for the crystal's own cell, whose atoms were relaxed likewise, but on a k-mesh and with its symmetry kept. That widened the gap by 0.09 eV. DD-RSH-CAM's share of exact exchange falls from 100% at short range to 22% at long range, which is the inverse of the crystal's electronic permittivity, and is half way between at 0.3 Å. Where a band edge is made of d levels whose shell isn't full, DD-RSH-CAM's gap can be far too wide: by 1 to 3 eV in the monoxides from MnO to NiO (Liu et al., 2020, J. Phys.: Condens. Matter 32, 015502). In our tests it is 0.7 eV too wide in TiO₂, whose shell is empty, and in LiCoO₂, whose cobalt has no moment, it is 6.5 eV where HSE06 gives 4.2.", "At each structure's end our DFT code searched for a lower electronic state, with the net spin free. The atoms were held in that search, so it can miss a state that is lower only once they have moved. For the states that count it found none more than 0.03 eV lower.", "At a charge of +1 the defect was also relaxed from the structure and spin that it has in HSE06, which gave no clearly lower state that it holds tightly.", "With r²SCAN, VASP also relaxed the states that are stable or nearly so in a larger supercell, of 144 atoms whose images lie 12.4 Å apart, and corrected them likewise. That changed their energies by +0.09 eV at +2, +0.03 eV at +1, −0.01 eV at 0, +0.02 eV at −1 and 0.00 eV at −2. DD-RSH-CAM wasn't run in that cell, and its energies at those charges are given the same changes. Any other charge takes the change of the nearest one that was repeated.", "As the Fermi level rises through the gap, the defect's charge goes from +1 to 0, then −1, then −2. (+1/0) lies 1.40 eV above the valence-band top and 5.44 eV below the conduction-band bottom. (0/−1) lies 1.46 eV above the valence-band top and 5.39 eV below the conduction-band bottom. (−1/−2) lies 5.11 eV above the valence-band top and 1.74 eV below the conduction-band bottom.", "Counting from the valence-band top, the study from r²SCAN's energies, in HSE06's gap of 5.7 eV, has (+2/+1) at 0.77 eV; (+1/0) at 1.13 eV; (0/−1) at 1.79 eV; (−1/−2) at 4.68 eV. That puts (+2/+1) 4.91 eV, (+1/0) 4.55 eV, (0/−1) 3.89 eV and (−1/−2) 1.01 eV below HSE06's conduction-band bottom.", "At a charge of +1, with one unpaired electron and 93% of the atoms' spin on one Cr and one O, it has 6 O at 1.81 to 2.08 Å, where Hf had 7 O at 2.04 to 2.25 Å (of which 1 O is now 2.83 Å away), and lies 0.3 Å off the site. At a charge of 0, with two unpaired electrons and 92% of the atoms' spin on one Cr, it has 6 O at 1.78 to 2.25 Å, where Hf had 7 O at 2.04 to 2.25 Å (of which 1 O is now 2.72 Å away), and lies 0.3 Å off the site. At a charge of −1, with three unpaired electrons and 94% of the atoms' spin on one Cr, it has 6 O at 1.91 to 2.24 Å, where Hf had 7 O at 2.04 to 2.25 Å (of which 1 O is now 2.74 Å away), and lies 0.3 Å off the site. At a charge of −2, with four unpaired electrons and 92% of the atoms' spin on one Cr, it has 4 O at 1.98 to 2.13 Å, where Hf had 7 O at 2.04 to 2.25 Å (of which 3 O are now 2.61 to 2.77 Å away), and lies 0.5 Å off the site.", "In DD-RSH-CAM some of the charge is in a band at a charge of −3, so that state is left out.", "The defect's own relaxation in DD-RSH-CAM gained 0.30 eV at +2, 0.90 eV at +1, 0.05 eV at 0, 0.01 eV at −1, 0.03 eV at −2 and 0.51 eV at −4.", "At a charge of −2 the defect can capture a hole from the valence-band top, which frees 5.11 eV. The atoms then move, by 6.1 amu^½ Å in mass-weighted distance, and give 2.28 eV to phonons, so the emission peaks at 2.83 eV. Of that relaxation, 0.36 eV is the correction for the cell's size, mostly for the ions' polarisation beyond it. The motion and its forces are only those within the cell. By the forces that set off that motion, the phonons' mean energy is 49 meV, and so the Huang–Rhys factor is 47. That makes the band 0.79 eV wide at half its height in the cold, and 0.92 eV at 300 K. The two states' parabolas cross 0.88 eV up, which is the classical barrier to capture without light. Any error in DD-RSH-CAM's gap passes into these energies. Stiff modes rule the phonons' mean energy, so the Huang–Rhys factor is a lower bound. This isn't the light of a transition within Cr's own d or f shells, which wasn't calculated. This hybrid's light, as it's calculated here, wasn't checked against measurement.", "At a charge of 0, −2 and −3 at least one starting structure didn't settle, or moved atoms too far out for this cell, and is left out. Where Cr has a partly filled d or f shell, its levels are less sure, since its starting structures and spins come from semilocal functionals, and a hybrid too can misplace such a shell.", "The charge 0 is stable by only 0.03 eV, which is within this method's error, so it may not be stable at all.", "The search can miss holes that are trapped on separate anions, and the hybrid was given a further start for them only where its notes say so, on one choice of atoms. So a state with several holes may lie lower than any here, by some tenths of an eV or more, which would move or add levels on the valence band's side."]}, "run_times": ["HSE06 single point, with a search for lower states, in our DFT code (72 atoms): 380 s on 8 vCPUs (AMD EPYC).", "HSE06 relaxation, with a search for lower states, in our DFT code (72 atoms): 234 s on 8 vCPUs (AMD EPYC).", "HSE06 band edges of the host in our DFT code (12 atoms): 18 s on 16 vCPUs (AMD EPYC).", "HSE06 relaxation of the host's own cell in our DFT code (12 atoms): 77 s on 8 vCPUs (AMD EPYC).", "HSE06 band edges of the host in our DFT code (12 atoms): 34 s on 8 vCPUs (AMD EPYC).", "HSE06 relaxation, with a search for lower states, in our DFT code, 10 runs (72 atoms): 25 to 44 s each on one H200.", "DD-RSH-CAM single point, with a search for lower states, in our DFT code (72 atoms): 658 s on 8 vCPUs (AMD EPYC).", "DD-RSH-CAM relaxation, with a search for lower states, in our DFT code (72 atoms): 457 s on 8 vCPUs (AMD EPYC).", "DD-RSH-CAM band edges of the host in our DFT code (12 atoms): 44 s on 16 vCPUs (AMD EPYC).", "DD-RSH-CAM relaxation of the host's own cell in our DFT code (12 atoms): 110 s on 8 vCPUs (AMD EPYC).", "DD-RSH-CAM band edges of the host in our DFT code (12 atoms): 155 s on 8 vCPUs (Intel Xeon).", "DD-RSH-CAM relaxation, with a search for lower states, in our DFT code, 10 runs (72 atoms): 20 to 165 s each on one H200.", "HSE06 single point, with a search for lower states, in our DFT code (72 atoms): 25 s on one H200.", "DD-RSH-CAM single point, with a search for lower states, in our DFT code (72 atoms): 41 s on one H200.", "HSE06 single point of a reference in our DFT code, 2 runs (2 atoms): 29 to 61 s each on 8 vCPUs (AMD EPYC).", "r²SCAN single point, with a search for lower states, in our DFT code, 6 runs (72 atoms): 57 to 188 s each on 8 vCPUs (AMD EPYC, Intel Xeon).", "r²SCAN single point of a reference in our DFT code, 2 runs (2 atoms): 7 to 8 s each on 8 vCPUs (AMD EPYC).", "G₀W₀ of the host in our DFT code (12 atoms): 7 s on 32 vCPUs (AMD EPYC).", "G₀W₀ of a doped supercell in our DFT code (72 atoms): 65 s on 16 vCPUs (AMD EPYC)."]}